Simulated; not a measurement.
{"formula": "Ba2Ti4O9F2", "space_group": "C2/m", "property": "point defect", "of": {"defect": "O vacancy", "site": ["O", "2a", 0, 0, 0]}, "method": {"name": "HSE06 supercell at one k-point, with the atoms held where r²SCAN left them after a search in PBEsol, and corrected for its size", "program": "VASP 6.6.1, with our DFT code for the band gap and the permittivities, and pydefect 0.10.1 for the correction", "known_error": "Seven anion vacancies' levels were 0.5 eV from measured ones on average."}, "notes": ["Charges from +2 to 0 were calculated, in a supercell of 85 atoms whose images lie 10.4 Å apart. There, at one mean-value k-point, away from Γ, VASP relaxed eight defect structures with PBEsol, and then, with r²SCAN, the best at each charge that the defect held. A relaxation stops, often at its first step in the second functional, once it is predicted to gain under 4 meV more in the first or 8 meV in the second, and that gain is counted. One that runs out of steps may have up to 50 meV left. The size correction (after Kumagai and Oba) uses a static permittivity of 23 to 61 by axis. Of three sites it is on the one that is lowest at a charge of +2, by 0.17 and 0.43 eV in PBEsol. Its other charges were started only there, and on another site its levels may differ. Of the five sites that O has, only three were calculated.", "Only the nearest neighbours are listed, so longer bonds may be left out.", "In such a compound of Ti, HSE06's gap may be too wide as well as too narrow, and the levels' depths err with it.", "The remaining notes are on the crystal's structure and ground state.", "The gap in r²SCAN is typically 20 to 30% too narrow, by our tests."], "caution": "Some of these results are doubtful; see the notes after them.", "values": {"host_band_gap_eV": 4.11, "stable_charges": null, "transition_levels": [{"charges": "+2/+1", "above_valence_band_eV": null, "below_conduction_band_eV": null}, {"charges": "+1/0", "above_valence_band_eV": null, "below_conduction_band_eV": null}]}, "structure": {"cell": {"a": 14.779, "b": 3.906, "c": 10.372, "beta": 133.64}, "sites": [["Ba", "4i", 0.4267, 0, 0.1461], ["Ti", "4i", 0.1182, 0, 0.5467], ["Ti", "4i", 0.1665, 0, 0.2333], ["O", "2a", 0, 0, 0], ["O", "4i", 0.0618, 0, 0.6602], ["O", "4i", 0.1194, 0, 0.35], ["O", "4i", 0.3045, 0, 0.7565], ["O", "4i", 0.3536, 0, 0.4359], ["F", "4i", 0.2154, 0, 0.0759]], "relaxed_in": "r²SCAN", "starting_structure": "a guess, made by putting other elements into another crystal's structure, and relaxing or resizing it with learned potentials"}, "ground_state": {"method": "r²SCAN", "program": "our DFT code", "energy_above_hull_meV_per_atom": 2, "magnetic_order": "none"}, "notes_on_the_results": {"notes": ["VASP then ran HSE06 on two of the defect's structures and on the perfect cell, with the atoms held. Those are the states that were stable in r²SCAN or might become so, and the hybrid hasn't tested any other charge. The valence-band top is the perfect cell's highest level, moved by r²SCAN's step from its k-point to the true top, and the gap of 4.1 eV is HSE06's by our DFT code.", "As the Fermi level rises through the gap, the defect's charge seems to go from +2 to +1, then 0. (+2/+1) isn't settled: at a charge of +1, not every starting structure settled in the search for a distortion that traps its electron. (+1/0) isn't settled: at a charge of +1, not every starting structure settled in the search for a distortion that traps its electron. It isn't known whether the defect can turn negative.", "Counting from the valence-band top, the study from r²SCAN's energies, in the same gap, has (+2/+1) not settled; (+1/0) not settled. Not all of that study's levels are settled.", "At a charge of +2, one F atom nearby moves 1.4 Å towards the site, and then has 1 Ti at 1.93 Å and 2 Ba at 2.57 Å, while one other F atom moves 1.4 Å towards the site.", "In HSE06 some of the charge is in a band at a charge of +1, so that state is left out.", "These further numbers aren't settled. A state at a charge of +1 isn't counted, since some of the charge is in a band. If it is counted, then by HSE06's own states, at +2 and +1, (+2/+1) lies 0.48 eV below the conduction-band bottom. The energy of so spread an electron depends on the cell. At its one k-point, the perfect crystal's lowest empty level lies 0.01 eV above the conduction-band bottom, and the electron gains up to 0.12 eV by exchange with itself.", "The study in r²SCAN has these doubts, which the hybrid hasn't tested. With the Fermi level at the conduction-band bottom, F on O's site and a distant vacancy of F together cost 1.4 eV less, so there this vacancy may turn into such a pair."]}, "run_times": {"this_property": ["Our DFT code, r²SCAN single point (17 atoms, 48 k-points): 12 s on 4 vCPUs (Intel Xeon).", "Our DFT code, HSE06 single point with band energies (17 atoms, 60 k-points, bands at 6 k-points): 3.1 min on 16 vCPUs (Intel Xeon).", "Our DFT code, r²SCAN single point with band energies (17 atoms, 81 k-points, bands at 4 k-points): 19 s on 4 vCPUs (AMD EPYC).", "Our DFT code, r²SCAN DFPT Γ-point phonons, permittivity and Born charges with their ground state (17 atoms, 48 k-points, further k-points of its own for the field's response): 38 s on 16 vCPUs (Intel Xeon).", "pydefect, finite-size charge corrections, 11 runs: 2 to 4 s each on 4 vCPUs (AMD EPYC), summing to 29 s.", "Its runs, timed or not, include those on the perfect crystal, and the semilocal search for the defect's structures."]}}